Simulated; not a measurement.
{"series": "Core levels after adsorption of Mo(C6H6)2 on Ru(0001)", "what_changes": "how the surface is ended", "about": "These values are gathered from the members' own records, and the series may have further members that aren't given here. A pair of members is compared in the methods that have both. The methods disagree on it if two put it in opposite orders, each by more than any stated margin, and it's otherwise too close to tell if one is within that margin. Signs are counted likewise. A percentage is null where the mean size is within the margin. Agreement between methods doesn't show that they're right.", "quantities": [{"quantity": "Mo 3d5/2 binding energy from the Fermi level, in eV", "methods_and_checks": ["Plane-wave PAW DFT in VASP 6.6.1, as the difference of total energies with and without a core hole, corrected on a surface for the hole's periodic images. Each functional takes the same structure, which r²SCAN+rVV10 in our DFT code relaxed, mostly from a learned potential's proposal. Each element's binding energies are tied to one measured line, so the functionals' agreement on their size shows little, and it's their changes between members that test them. The runs have a frozen core, and on our test molecules r²SCAN's 2p shifts of Al, Si, P and S were on average 6 to 7% larger than all-electron PySCF's, by up to 0.6 eV, and some metals' were off by as large a share or more. A small shift whose initial- and final-state parts nearly cancel can be off by a larger one. A member with unlike atoms of an element gives the sort that its note names. Unless the quantity names an element, that atom can be of another element from one member to the next, as the one that binds comes first. Outside metals each face has its own zero, its vacuum level, so a change of binding energy between faces includes that of their potentials, and spectra wouldn't show it as it stands. Members can differ in their site and coverage, and their own records have the known errors."], "members": [{"member": "bare Ru(0001)", "note": "3d5/2 of Mo in Mo(C6H6)2, bonded to 8 C, and to 4 Ru of the surface; its own record has a doubt; its sort is unchecked against measurements", "r²SCAN": 227.96, "RPBE": 227.93, "PBEsol": 227.95}, {"member": "Ru(0001), with a quarter layer of O in hcp hollows (2×2)", "note": "3d5/2 of Mo in Mo(C6H6)2, bonded to 3 C, and to O and 3 Ru of the surface; its own record has a doubt; its sort is unchecked against measurements", "r²SCAN": 228.08, "RPBE": 228.03, "PBEsol": 228.04}], "agreement": {"margin": 0.1, "all methods": {"on_each_member's_sign": {"agree": 2, "disagree": 0}, "on_each_pair's_order": {"agree": 0, "disagree": 0, "too_close_to_tell": 1}}, "RPBE against r²SCAN": {"on_each_member's_sign": {"agree": 2, "disagree": 0}, "on_each_pair's_order": {"agree": 0, "disagree": 0, "too_close_to_tell": 1}, "mean_difference": -0.04, "mean_absolute_difference_as_percent_of_the_mean_size": 0.0, "mean_absolute_difference_in_changes_between_members_as_percent_of_their_mean_size": 16.7}, "PBEsol against r²SCAN": {"on_each_member's_sign": {"agree": 2, "disagree": 0}, "on_each_pair's_order": {"agree": 0, "disagree": 0, "too_close_to_tell": 1}, "mean_difference": -0.025, "mean_absolute_difference_as_percent_of_the_mean_size": 0.0, "mean_absolute_difference_in_changes_between_members_as_percent_of_their_mean_size": 25.0}}}, {"quantity": "shift from free Mo(C6H6)2's Mo bonded to 12 C, in eV", "methods_and_checks": ["Plane-wave PAW DFT in VASP 6.6.1, as the difference of total energies with and without a core hole, corrected on a surface for the hole's periodic images. Each functional takes the same structure, which r²SCAN+rVV10 in our DFT code relaxed, mostly from a learned potential's proposal. Each element's binding energies are tied to one measured line, so the functionals' agreement on their size shows little, and it's their changes between members that test them. The runs have a frozen core, and on our test molecules r²SCAN's 2p shifts of Al, Si, P and S were on average 6 to 7% larger than all-electron PySCF's, by up to 0.6 eV, and some metals' were off by as large a share or more. A small shift whose initial- and final-state parts nearly cancel can be off by a larger one. A member with unlike atoms of an element gives the sort that its note names. Unless the quantity names an element, that atom can be of another element from one member to the next, as the one that binds comes first. Outside metals each face has its own zero, its vacuum level, so a change of binding energy between faces includes that of their potentials, and spectra wouldn't show it as it stands. Members can differ in their site and coverage, and their own records have the known errors."], "members": [{"member": "bare Ru(0001)", "note": "3d5/2 of Mo in Mo(C6H6)2, bonded to 8 C, and to 4 Ru of the surface; counted from free Mo(C6H6)2's Mo bonded to 12 C; its own record has a doubt; its sort is unchecked against measurements", "r²SCAN": 0.58, "RPBE": 0.35, "PBEsol": 0.56}, {"member": "Ru(0001), with a quarter layer of O in hcp hollows (2×2)", "note": "3d5/2 of Mo in Mo(C6H6)2, bonded to 3 C, and to O and 3 Ru of the surface; counted from free Mo(C6H6)2's Mo bonded to 12 C; its own record has a doubt; its sort is unchecked against measurements", "r²SCAN": 0.87, "RPBE": 0.59, "PBEsol": 0.78}], "agreement": {"margin": 0.1, "all methods": {"on_each_member's_sign": {"agree": 2, "disagree": 0}, "on_each_pair's_order": {"agree": 1, "disagree": 0}}, "RPBE against r²SCAN": {"on_each_member's_sign": {"agree": 2, "disagree": 0}, "on_each_pair's_order": {"agree": 1, "disagree": 0}, "mean_difference": -0.255, "mean_absolute_difference_as_percent_of_the_mean_size": 35.2, "mean_absolute_difference_in_changes_between_members_as_percent_of_their_mean_size": 17.2}, "PBEsol against r²SCAN": {"on_each_member's_sign": {"agree": 2, "disagree": 0}, "on_each_pair's_order": {"agree": 1, "disagree": 0}, "mean_difference": -0.055, "mean_absolute_difference_as_percent_of_the_mean_size": 7.6, "mean_absolute_difference_in_changes_between_members_as_percent_of_their_mean_size": 24.1}}}, {"quantity": "C 1s binding energy from the Fermi level, in eV", "methods_and_checks": ["Plane-wave PAW DFT in VASP 6.6.1, as the difference of total energies with and without a core hole, corrected on a surface for the hole's periodic images. Each functional takes the same structure, which r²SCAN+rVV10 in our DFT code relaxed, mostly from a learned potential's proposal. Each element's binding energies are tied to one measured line, so the functionals' agreement on their size shows little, and it's their changes between members that test them. The runs have a frozen core, and on our test molecules r²SCAN's 2p shifts of Al, Si, P and S were on average 6 to 7% larger than all-electron PySCF's, by up to 0.6 eV, and some metals' were off by as large a share or more. A small shift whose initial- and final-state parts nearly cancel can be off by a larger one. A member with unlike atoms of an element gives the sort that its note names. Unless the quantity names an element, that atom can be of another element from one member to the next, as the one that binds comes first. Outside metals each face has its own zero, its vacuum level, so a change of binding energy between faces includes that of their potentials, and spectra wouldn't show it as it stands. Members can differ in their site and coverage, and their own records have the known errors."], "members": [{"member": "bare Ru(0001)", "note": "1s of C in Mo(C6H6)2, bonded to H and 2 C, and to 2 Ru of the surface; its own record has a doubt; its sort is unchecked against measurements", "r²SCAN": 284.67, "RPBE": 284.67, "PBEsol": 284.79}, {"member": "Ru(0001), with a quarter layer of O in hcp hollows (2×2)", "note": "1s of C in Mo(C6H6)2, bonded to H, 2 C and Mo, and to Ru of the surface; its own record has a doubt; its sort is unchecked against measurements", "r²SCAN": 284.48, "RPBE": 284.48, "PBEsol": 284.59}], "agreement": {"margin": 0.1, "all methods": {"on_each_member's_sign": {"agree": 2, "disagree": 0}, "on_each_pair's_order": {"agree": 1, "disagree": 0}}, "RPBE against r²SCAN": {"on_each_member's_sign": {"agree": 2, "disagree": 0}, "on_each_pair's_order": {"agree": 1, "disagree": 0}, "mean_difference": 0.0, "mean_absolute_difference_as_percent_of_the_mean_size": 0.0, "mean_absolute_difference_in_changes_between_members_as_percent_of_their_mean_size": 0.0}, "PBEsol against r²SCAN": {"on_each_member's_sign": {"agree": 2, "disagree": 0}, "on_each_pair's_order": {"agree": 1, "disagree": 0}, "mean_difference": 0.115, "mean_absolute_difference_as_percent_of_the_mean_size": 0.0, "mean_absolute_difference_in_changes_between_members_as_percent_of_their_mean_size": 5.3}}}, {"quantity": "shift from free Mo(C6H6)2's C bonded to H, 2 C and Mo, in eV", "methods_and_checks": ["Plane-wave PAW DFT in VASP 6.6.1, as the difference of total energies with and without a core hole, corrected on a surface for the hole's periodic images. Each functional takes the same structure, which r²SCAN+rVV10 in our DFT code relaxed, mostly from a learned potential's proposal. Each element's binding energies are tied to one measured line, so the functionals' agreement on their size shows little, and it's their changes between members that test them. The runs have a frozen core, and on our test molecules r²SCAN's 2p shifts of Al, Si, P and S were on average 6 to 7% larger than all-electron PySCF's, by up to 0.6 eV, and some metals' were off by as large a share or more. A small shift whose initial- and final-state parts nearly cancel can be off by a larger one. A member with unlike atoms of an element gives the sort that its note names. Unless the quantity names an element, that atom can be of another element from one member to the next, as the one that binds comes first. Outside metals each face has its own zero, its vacuum level, so a change of binding energy between faces includes that of their potentials, and spectra wouldn't show it as it stands. Members can differ in their site and coverage, and their own records have the known errors."], "members": [{"member": "bare Ru(0001)", "note": "1s of C in Mo(C6H6)2, bonded to H and 2 C, and to 2 Ru of the surface; counted from free Mo(C6H6)2's C bonded to H, 2 C and Mo; its own record has a doubt; its sort is unchecked against measurements", "r²SCAN": -0.23, "RPBE": -0.35, "PBEsol": -0.11}, {"member": "Ru(0001), with a quarter layer of O in hcp hollows (2×2)", "note": "1s of C in Mo(C6H6)2, bonded to H, 2 C and Mo, and to Ru of the surface; counted from free Mo(C6H6)2's C bonded to H, 2 C and Mo; its own record has a doubt; its sort is unchecked against measurements", "r²SCAN": -0.26, "RPBE": -0.38, "PBEsol": -0.19}], "agreement": {"margin": 0.1, "all methods": {"on_each_member's_sign": {"agree": 2, "disagree": 0}, "on_each_pair's_order": {"agree": 0, "disagree": 0, "too_close_to_tell": 1}}, "RPBE against r²SCAN": {"on_each_member's_sign": {"agree": 2, "disagree": 0}, "on_each_pair's_order": {"agree": 0, "disagree": 0, "too_close_to_tell": 1}, "mean_difference": -0.12, "mean_absolute_difference_as_percent_of_the_mean_size": 49.0, "mean_absolute_difference_in_changes_between_members_as_percent_of_their_mean_size": null}, "PBEsol against r²SCAN": {"on_each_member's_sign": {"agree": 2, "disagree": 0}, "on_each_pair's_order": {"agree": 0, "disagree": 0, "too_close_to_tell": 1}, "mean_difference": 0.095, "mean_absolute_difference_as_percent_of_the_mean_size": 38.8, "mean_absolute_difference_in_changes_between_members_as_percent_of_their_mean_size": null}}}, {"quantity": "shift from the substrate's own line, of a surface atom that the species has changed, in eV", "methods_and_checks": ["Plane-wave PAW DFT in VASP 6.6.1, as the difference of total energies with and without a core hole, corrected on a surface for the hole's periodic images. Each functional takes the same structure, which r²SCAN+rVV10 in our DFT code relaxed, mostly from a learned potential's proposal. Each element's binding energies are tied to one measured line, so the functionals' agreement on their size shows little, and it's their changes between members that test them. The runs have a frozen core, and on our test molecules r²SCAN's 2p shifts of Al, Si, P and S were on average 6 to 7% larger than all-electron PySCF's, by up to 0.6 eV, and some metals' were off by as large a share or more. A small shift whose initial- and final-state parts nearly cancel can be off by a larger one. A member with unlike atoms of an element gives the sort that its note names. Unless the quantity names an element, that atom can be of another element from one member to the next, as the one that binds comes first. Outside metals each face has its own zero, its vacuum level, so a change of binding energy between faces includes that of their potentials, and spectra wouldn't show it as it stands. Members can differ in their site and coverage, and their own records have the known errors."], "members": [{"member": "bare Ru(0001)", "note": "3d5/2 of surface Ru bonded to 9 Ru, and to C of the species; its own record has a doubt; its sort is unchecked against measurements", "r²SCAN": -0.32, "RPBE": -0.31, "PBEsol": -0.28}, {"member": "Ru(0001), with a quarter layer of O in hcp hollows (2×2)", "note": "3d5/2 of surface Ru bonded to 9 Ru, and to Mo of the species; its own record has a doubt; its sort is unchecked against measurements", "r²SCAN": 0.01, "RPBE": 0.0, "PBEsol": -0.02}], "agreement": {"margin": 0.1, "all methods": {"on_each_member's_sign": {"agree": 1, "disagree": 0, "too_close_to_tell": 1}, "on_each_pair's_order": {"agree": 1, "disagree": 0}}, "RPBE against r²SCAN": {"on_each_member's_sign": {"agree": 1, "disagree": 0, "too_close_to_tell": 1}, "on_each_pair's_order": {"agree": 1, "disagree": 0}, "mean_difference": 0.0, "mean_absolute_difference_as_percent_of_the_mean_size": 6.1, "mean_absolute_difference_in_changes_between_members_as_percent_of_their_mean_size": 6.1}, "PBEsol against r²SCAN": {"on_each_member's_sign": {"agree": 1, "disagree": 0, "too_close_to_tell": 1}, "on_each_pair's_order": {"agree": 1, "disagree": 0}, "mean_difference": 0.005, "mean_absolute_difference_as_percent_of_the_mean_size": 21.2, "mean_absolute_difference_in_changes_between_members_as_percent_of_their_mean_size": 21.2}}}]}